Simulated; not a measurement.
{"formula": "K2Mg(SeO3)2", "space_group": "R-3m", "property": "lattice thermal conductivity", "of": {"temperature_K": 300}, "method": {"name": "the phonons' Boltzmann equation with three-phonon, four-phonon and isotope scattering, and wave-like tunnelling between branches, on forces from r²SCAN", "program": "The DFT code, phono3py 4.13 and FourPhonon 1.3, with our own scripts for the force constants", "known_error": "In our test of r²SCAN near 300 K on 7 crystals with such strongly damped phonons, it was typically a factor of 1.4 from the measured value, and mostly too low."}, "notes": ["The crystal is taken as perfectly ordered, and any mixing of its elements on one kind of site, as in a solid solution, would usually lower the conductivity, and greatly if their masses differ widely.", "The conductivity is a mean over directions, for the perfect lattice as it is at 0 K, whether or not that survives to this temperature.", "The force constants were fitted to the forces in 92 randomly displaced supercells, with Born charges found by perturbation theory with r²SCAN.", "The strongest bonds set the cubic forces' share, which says little of a loosely held atom.", "The carriers' medians are weighted by the heat that each mode carries, and that of the free path needn't be the product of the other two. These medians follow whichever modes still carry the heat, so more scattering can raise them.", "The carriers' speed along a direction is only its part that way, and the figures that name no direction are of the mean.", "Branches are counted from the lowest at each wavevector.", "The phonons' mesh has 729 wavevectors, and a listed mode's share of the heat is that of all its equivalent wavevectors together. The modes nearest Γ also stand for the longer waves that the mesh misses, so their shares, and those of the lowest frequencies, depend on the mesh. The four-phonon rates are sampled at random, so the lifetime and share of a mode that is scattered mostly that way can be far off.", "Tunnelling between branches is in the conductivity, and is left out of the shares of the heat and of the medians.", "Wavevectors q are in the reciprocal axes of the conventional cell.", "The remaining notes are on the crystal's structure and ground state.", "The gap in r²SCAN is typically 20 to 30% too narrow, by our tests."], "caution": "Some of these results are doubtful; see the notes after them.", "values": {"conductivity_W_per_m_K": 2.2, "conductivity_by_axis_W_per_m_K": {"a": 2.6, "b": 2.6, "c": 1.2}, "isotopically_pure_conductivity_W_per_m_K": 2.2, "conductivity_in_100_nm_grains_W_per_m_K": 1.9, "conductivity_by_axis_within_one_100_nm_grain_W_per_m_K": {"a": 2.4, "b": 2.4, "c": 1.1}, "frequency_below_which_heat_is_carried_in_100_nm_grains_cm-1": {"50%": 89, "90%": 305}, "percent_of_heat_by_the_lowest_three_branches_in_100_nm_grains": 52, "lattice_thermal_diffusivity_mm2_per_s": 0.98, "isochoric_heat_capacity_MJ_per_m3_K": 2.21, "heat_carriers": {"median_free_path_nm": 4.9, "median_speed_km_per_s": 2.6, "median_lifetime_ps": 1.9, "percent_of_heat_capacity_that_carries_half_the_heat": 2.2}, "heat_carriers_along_the_best_direction": {"median_speed_km_per_s": 2.0, "median_lifetime_ps": 1.7, "percent_of_heat_capacity_that_carries_half_the_heat": 1.9}, "heat_carriers_along_the_worst_direction": {"median_speed_km_per_s": 2.1, "median_lifetime_ps": 3.4, "percent_of_heat_capacity_that_carries_half_the_heat": 0.4}, "frequency_below_which_heat_is_carried_cm-1": {"50%": 76, "90%": 299}, "percent_of_heat_by_frequency_cm-1": {"0 to 50": 34, "50 to 100": 28, "100 to 150": 17, "150 to 200": 5, "200 to 250": 3, "250 to 300": 2, "300 to 350": 4, "350 to 400": 2, "over 400": 4}, "percent_of_heat_by_branch": {"1": 15, "2": 21, "3": 22, "4": 3, "5": 4, "6": 6, "7 to 33": 29}, "modes_that_carry_the_most_heat": [{"branch": 3, "at": "q = (1/9, 0, 0)", "equivalent_wavevectors": 6, "frequency_cm-1": 47, "speed_km_per_s": 5.8, "lifetime_ps": 8.7, "percent_of_heat": 6.5}, {"branch": 3, "at": "q = (1/9, 0, 1/3)", "equivalent_wavevectors": 6, "frequency_cm-1": 50, "speed_km_per_s": 5.4, "lifetime_ps": 6.9, "percent_of_heat": 3.7}, {"branch": 2, "at": "q = (1/9, 0, 0)", "equivalent_wavevectors": 6, "frequency_cm-1": 27, "speed_km_per_s": 3.2, "lifetime_ps": 14, "percent_of_heat": 3.2}, {"branch": 3, "at": "q = (0, 1/9, 1/3)", "equivalent_wavevectors": 6, "frequency_cm-1": 49, "speed_km_per_s": 5.3, "lifetime_ps": 5.8, "percent_of_heat": 3.0}, {"branch": 2, "at": "q = (0, 1/9, 1/3)", "equivalent_wavevectors": 6, "frequency_cm-1": 31, "speed_km_per_s": 3.7, "lifetime_ps": 9.9, "percent_of_heat": 2.4}, {"branch": 1, "at": "q = (1/9, 0, 0)", "equivalent_wavevectors": 6, "frequency_cm-1": 16, "speed_km_per_s": 2.2, "lifetime_ps": 19, "percent_of_heat": 2.1}, {"branch": 2, "at": "q = (1/9, 0, 1/3)", "equivalent_wavevectors": 6, "frequency_cm-1": 31, "speed_km_per_s": 3.7, "lifetime_ps": 8.2, "percent_of_heat": 2.0}, {"branch": 1, "at": "q = (0, 1/9, 1/3)", "equivalent_wavevectors": 6, "frequency_cm-1": 30, "speed_km_per_s": 3.0, "lifetime_ps": 9.7, "percent_of_heat": 1.6}], "heat_capacity_weighted_anharmonic_linewidth_percent_of_frequency": 4.2, "cubic_forces_at_classical_thermal_displacements_percent_of_harmonic": 17, "four_phonon_percent_of_heat_carrying_phonons_scattering": 25, "tunnelling_percent_of_conductivity": 17}, "structure": {"cell": {"a": 5.533, "c": 18.479}, "sites": [["K", "6c", 0, 0, 0.194], ["Mg", "3a", 0, 0, 0], ["Se", "6c", 0, 0, 0.3682], ["O", "18h", 0.1612, 0.8388, 0.5936]], "relaxed_in": "r²SCAN", "starting_structure": "a calculated one, made by putting other elements into a structure from the Materials Project or the Crystallography Open Database and relaxing it with the learned potential PET-OMat"}, "ground_state": {"method": "r²SCAN", "program": "dft", "energy_above_hull_meV_per_atom": 0, "magnetic_order": "none"}, "notes_on_the_results": {"notes": ["The conductivity would be 34% higher without four-phonon scattering, and unchanged in the relaxation-time approximation.", "Our own correction for the longest sound waves, which phono3py's mesh samples poorly, gives 9% of the conductivity.", "The grains' walls are taken to scatter every phonon. The conductivity in grains includes 0.37 W/(m K) of tunnelling, which was calculated again with the walls' scattering added to the modes' widths. The values by axis within one grain include tunnelling.", "Tunnelling isn't calculated again for the mean values without four-phonon scattering and with one isotope of each element, but is held at 0.37 W/(m K).", "By the fitted force constants, the lowest optical mode at Γ is 61 cm⁻¹, moving the atoms mostly perpendicular to c, with 100% of its kinetic energy on O; and the lowest mode of the waves that double the cell, at q = (0, 0, 3/2), is 44 cm⁻¹, moving the atoms mostly perpendicular to c, with 55% of its kinetic energy on Se and 35% on O. A mode can be low because its atoms are heavy, so these shares needn't show which atom is held most loosely.", "At 300 K its phonons are strongly damped. Heat then also shifts their frequencies, which is left out, and can change the value by a third or more.", "A separate calculation of its harmonic spectrum, by frozen waves, found no imaginary mode at its own wavevectors."]}, "run_times": {"this_property": ["Drawing of randomly displaced supercells: 1 s on 4 vCPUs (AMD EPYC).", "r²SCAN single point, 62 runs: from 12 s (33 atoms, 6 k-points) to 46 s (44 atoms, 2×2×2 k-mesh) on 4 vCPUs (Intel Xeon), summing to 26 min.", "r²SCAN single point, 34 runs (55 atoms): from 5 s to 22 s (both of those: 6 k-points) on 16 vCPUs, summing to 6.7 min.", "r²SCAN DFPT permittivity and Born charges with their ground state (11 atoms, 4×4×4 k-mesh, further k-points of its own for the field's response): 8 s on 16 vCPUs (Intel Xeon).", "phono3py and FourPhonon, phonon Boltzmann transport with three-phonon scattering and randomly sampled four-phonon processes, after a fit of force constants to given forces (11 atoms, 729 three-phonon q-points): 3.4 min on 16 vCPUs (Intel Xeon).", "Together these used 4.5 vCPU-hours."]}}